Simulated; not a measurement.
{"formula": "Ba3LuIr2O9", "space_group": "P6_3/mmc", "property": "orbital make-up of the electronic states", "method": {"name": "r²SCAN, with Löwdin's projections of the states", "program": "our DFT code", "known_error": "In our tests on 61 crystals, our DFT code and VASP agreed within 0.05 eV on a centre and 1 point on a share nine times in ten, but another choice of orbitals often changes a share by 10 to 60% of itself, and typically moves a centre by 0.1 eV, or by 0.3 for an early metal's d and 0.7 for a metal's p."}, "notes": ["Our DFT code projects the states on free atoms' orbitals, made orthogonal by Löwdin's method, and our own script averages over energy, so counts and shares are approximate.", "A shell's centre is the mean energy of the middle 80% of its filled states, over all its element's atoms, and its marks are the means around their 10% and 90% points. Its count includes its share of the bonds, so a formally empty shell has one too.", "What a shell has below the lowest energy that is counted, as in the 2s bands of N, O and F, is left out, so its count can be short.", "Energies are from the Fermi level, and states are counted down to −12 eV, or −17 for Ba 5p. A shell may have gaps between its marks, so its centre is a mean and needn't be a level. Weight in a distant band can pull a mark far out, and the centre too.", "Densities of states are of both spins, and are converged to about 5%, except beside narrow peaks and in dips. Those at the Fermi level are averaged over about 0.1 eV, so beside a steep edge they take in its tail.", "The rest of the states lies in shells that aren't named, such as most elements' outer s, or in no orbital, as between the atoms. Most metals' empty p shells aren't projected on, so their neighbours' counts and shares take in part of that weight.", "The empty d shell of Ba is projected on for the shares, and not for the counts.", "The d shells of Ba and Lu are wide enough to take in part of the neighbours' states, so their weight in the filled states and at the Fermi level can be too high.", "r²SCAN puts Lu's filled 4f levels too high, so their centre is too shallow.", "The remaining notes are on the crystal's structure and ground state.", "Without a U, r²SCAN can turn an insulating oxide or halide with moments into a metal.", "r²SCAN can give a metal moments that are too large, or that the real one lacks, and can choose the wrong order."], "caution": "The crystal's structure or ground state is in some doubt; see the notes after the results.", "values": {"filled_shells": {"Ba 5p": {"electrons_per_atom": 5.9, "centre_eV": -12.06, "lower_mark_eV": -12.3, "upper_mark_eV": -11.1}, "Lu 5d": {"electrons_per_atom": 1.4, "centre_eV": -3.82, "lower_mark_eV": -6.4, "upper_mark_eV": -1.3}, "Lu 4f": {"electrons_per_atom": 14.0, "centre_eV": -2.84, "lower_mark_eV": -3.3, "upper_mark_eV": -2.2}, "Ir 5d": {"electrons_per_atom": 6.5, "centre_eV": -4.28, "lower_mark_eV": -7.0, "upper_mark_eV": -0.3}, "O 2p": {"electrons_per_atom": 5.0, "centre_eV": -3.62, "lower_mark_eV": -6.4, "upper_mark_eV": -1.4}}, "states_at_the_fermi_level_per_eV_per_atom": 0.28, "mean_states_per_eV_per_atom_in_ranges_from_the_fermi_level": {"−1.5 to 0 eV": 0.39, "−0.3 to 0 eV": 0.53, "0 to 0.3 eV": 0.21, "0 to 1.5 eV": 0.13}, "shares_at_the_fermi_level_percent": {"Ir 5d": 47, "O 2p": 47, "Ba 5d": 3, "the rest": 2}, "states_at_the_fermi_level_per_eV_per_atom_of_its_element": {"Ba 5d": 0.044, "Lu 5d": 0.02, "Lu 4f": 0.017, "Ir 5d": 0.98, "O 2p": 0.22}}, "structure": {"cell": {"a": 5.854, "c": 14.438}, "sites": [["Ba", "2b", 0, 0, 0.25], ["Ba", "4f", "1/3", "2/3", 0.0909], ["Lu", "2a", 0, 0, 0], ["Ir", "4f", "1/3", "2/3", 0.664], ["O", "6h", 0.5084, 0.0168, 0.25], ["O", "12k", 0.1751, 0.3502, 0.5858]], "relaxed_in": "r²SCAN", "starting_structure": "a calculated one from the Materials Project"}, "ground_state": {"method": "r²SCAN", "program": "our DFT code", "energy_above_hull_meV_per_atom": 0, "magnetic_order": "ferromagnetic", "kind_of_order_is_decided_in_this_method": false}, "notes_on_the_results": {"notes": ["Within 1.5 eV of the Fermi level the density of states, per eV and atom and averaged over about 0.1 eV, is highest (0.67) at −0.45 eV. It stays above half of that from −0.72 to −0.03 eV. Within 1.5 eV of the Fermi level it is lowest (0.000) at the upper end of that range.", "These states are calculated without spin–orbit coupling, which would split Ba 5p, Ir 5d and Lu 4f.", "The remaining notes are on the crystal's structure and ground state.", "The magnetic order is undecided, since the lowest states are too close to rank with confidence.", "Spin–orbit coupling takes the ground state's density of states at the Fermi level from 0.28 to 0.38 per eV per atom."]}, "run_times": {"this_property": ["Our DFT code, r²SCAN single point with density of states, 2 runs (30 atoms, 147 k-points, 845-point k-mesh for the density of states, spin-polarised): 1.7 min each on 16 vCPUs (AMD EPYC).", "Of these, the runs added for the analysis of the shells (methods run: r²SCAN) used 27 vCPU-minutes.", "Of these, the runs added for the analysis of the Fermi level (methods run: r²SCAN) used 27 vCPU-minutes.", "A calculation may also rest on runs that weren't added for it."]}}